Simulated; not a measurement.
{"formula": "YCoNi2Ga4", "space_group": "R-3m", "property": "electric field gradients and quadrupole couplings", "method": {"name": "r²SCAN", "program": "our DFT code", "known_error": "In our tests on 74 crystals, none a known magnet or with a U, 83 quadrupole couplings lay typically 10% from the measured ones, but small ones can be far off, and in four salts with nearly degenerate d orbitals Fe's Mössbauer splittings were mostly 1.6 to 3 times too large."}, "notes": ["The gradients are for atoms at rest. Vzz is the tensor's principal value of largest size. A coupling is the size of eQVzz/h, for the isotope's tabulated quadrupole moment Q (Stone, IAEA, INDC(NDS)-0833, 2021). A site's number counts its element's sites in the structure's order.", "The gradient at Ni is less sure than the known error says. In our repeats of gradients over 0.3 × 10²¹ V/m² that passed our other checks, our DFT code's and VASP's sizes differed by over a quarter at 17 of 48 sites of Ni and 12 of 44 of Ir, against 4% of all others.", "The gradients are those of the magnetic state, whose order, uneven filling of the orbitals or slight distortion can give a site a gradient or an asymmetry that the structure's symmetry forbids. Where it makes a site's atoms differ, the largest is given. An NQR line leaves out the hyperfine field of that order, which would split it.", "The remaining notes are on the crystal's structure and ground state.", "r²SCAN puts the magnetic metals Cr, Fe and Co too low in energy beside many of their compounds, so one that has been made can seem unstable, most of all where that element is among its competing phases.", "r²SCAN can give a metal moments that are too large, or that the real one lacks, and can choose the wrong order."], "caution": "Some of these results are doubtful; see the notes after them.", "structure": {"cell": {"a": 4.034, "c": 25.63}, "sites": [["Y", "3a", 0, 0, 0], ["Co", "3b", 0, 0, 0.5], ["Ni", "6c", 0, 0, 0.2319], ["Ga", "6c", 0, 0, 0.1323], ["Ga", "6c", 0, 0, 0.4045]], "relaxed_in": "r²SCAN", "starting_structure": "a calculated one from the Alexandria database"}, "values": {"sites": {"Y": {"Vzz_1e21_V_per_m2": 2.37, "asymmetry": 0.02}, "Co": {"Vzz_1e21_V_per_m2": 0.4, "asymmetry": 0.89, "isotope": "59Co", "quadrupole_coupling_size_MHz": 4.1, "highest_NQR_line_MHz": 0.804}, "Ni": {"Vzz_1e21_V_per_m2": 0.26, "asymmetry": 0.52, "isotope": "61Ni", "quadrupole_coupling_size_MHz": 1.02, "highest_NQR_line_MHz": 0.533}, "Ga1": {"Vzz_1e21_V_per_m2": 5.1, "asymmetry": 0.03, "Vzz_axis": "along c (towards a neighbouring Ni)", "isotope": "69Ga", "quadrupole_coupling_size_MHz": 21.1, "highest_NQR_line_MHz": 10.5}, "Ga2": {"Vzz_1e21_V_per_m2": -3.0, "asymmetry": 0.04, "Vzz_axis": "along c (towards a neighbouring Co)", "isotope": "69Ga", "quadrupole_coupling_size_MHz": 12.4, "highest_NQR_line_MHz": 6.21}}}, "ground_state": {"method": "r²SCAN", "program": "our DFT code", "energy_above_hull_meV_per_atom": 59, "magnetic_order": "antiferromagnetic"}, "notes_on_the_results": {"notes": ["By Löwdin's projections, Ga1's p orbital along the axis of Vzz holds 0.75 electrons, and the two across it 0.84 each on average; Ga2's p orbital along the axis of Vzz holds 0.88 electrons, and the two across it 0.80 each on average. These counts move charge from anions to cations, so they compare only between sites with like neighbours, and to about 0.03 electron. In our tests an imbalance of under 0.2 electron followed the gradient poorly.", "At Y, Co and Ni, a coarser mesh of k-points may change the gradient by up to a quarter, or by 0.04 × 10²¹ V/m² where it is small.", "Where the asymmetry is near 1, Vzz's sign and axis say little.", "The remaining notes are on the crystal's structure and ground state.", "In its magnetic order, a distortion strains the crystal by up to 0.2%, which is averaged out in the structure that is given."]}, "run_times": {"this_property": ["Our DFT code, r²SCAN single point with electric field gradients, 2 runs (16 atoms, spin-polarised): 51 s (392 k-points) and 2.1 min (768 k-points) on 16 vCPUs (AMD EPYC).", "Our DFT code, r²SCAN single point (16 atoms, 400 k-points, spin-polarised): 85 s on 16 vCPUs (AMD EPYC).", "Together these used 71 vCPU-minutes."]}}